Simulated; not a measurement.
{"formula": "Rb2SrCr2O8", "space_group": "R-3m", "property": "infrared spectrum", "method": {"name": "r²SCAN, from the harmonic vibrations at Γ and the Born charges", "program": "dft", "known_error": "In our tests of r²SCAN on 200 measured infrared and Raman lines of 41 crystals, half of the frequencies were within 1.6% and nine in ten within 7%, soft ones worst, but no intensity was compared with a measurement."}, "notes": ["By symmetry, the optical modes are 5A1g + 6Eg, seen in Raman spectra alone; 5A2u + 6Eu, seen in infrared spectra alone; and A1u + A2g, seen in neither.", "Only a few kinds of bond are examined in naming a mode's motion, so it may also stretch others.", "The lines are at their harmonic, transverse frequencies, and a negative one is imaginary. Stability away from Γ wasn't calculated. Intensities are areas, averaged over directions and for a mole of the formula as it's written. A relative one has the largest as 100, and is null where symmetry forbids the line. Brackets give the direction of the field that is absorbed. Only the main shares of the kinetic energy are given.", "The remaining notes are on the crystal's structure and ground state.", "In a chromate or an alkali metal's vanadate, the gap in r²SCAN can be too wide, as four were by 15 to 23% in our tests."], "caution": "Some of these results are doubtful; see the notes after them.", "structure": {"cell": {"a": 5.718, "c": 21.949}, "sites": [["Rb", "6c", 0, 0, 0.1984], ["Sr", "3a", 0, 0, 0], ["Cr", "6c", 0, 0, 0.3974], ["O", "6c", 0, 0, 0.3235], ["O", "18h", 0.1572, 0.8428, 0.5782]], "relaxed_in": "r²SCAN", "starting_structure": "a calculated one from the Materials Cloud three-dimensional crystals database, as copied in the data set Massive Atomic Diversity"}, "values": {"infrared_active_lines": 11, "strongest_line_cm-1": null, "as_calculated_for_the_unstable_structure": {"strongest_line_cm-1": 902, "its_intensity_km_per_mol": 3332, "total_intensity_km_per_mol": 5353, "highest_polar_longitudinal_frequency_cm-1": 1017, "lines": [{"frequency_cm-1": -57, "symmetry": "Eu (⊥ c)", "relative_intensity": 4, "raman_active": false, "kinetic_energy": "O 54%, Sr 42%"}, {"frequency_cm-1": 89, "symmetry": "Eg", "relative_intensity": null, "raman_active": true, "kinetic_energy": "Rb 66%, O 19%"}, {"frequency_cm-1": 90, "symmetry": "Eu (⊥ c)", "relative_intensity": 3, "raman_active": false, "kinetic_energy": "Rb 63%, O 17%"}, {"frequency_cm-1": 99, "symmetry": "Eg", "relative_intensity": null, "raman_active": true, "kinetic_energy": "O 61%, Rb 25%"}, {"frequency_cm-1": 102, "symmetry": "A1g", "relative_intensity": null, "raman_active": true, "kinetic_energy": "Rb 89%"}, {"frequency_cm-1": 132, "symmetry": "A2g", "relative_intensity": null, "raman_active": false, "kinetic_energy": "O 100%", "motion": "turns CrO₄ groups"}, {"frequency_cm-1": 134, "symmetry": "A1u", "relative_intensity": null, "raman_active": false, "kinetic_energy": "O 100%", "motion": "turns CrO₄ groups"}, {"frequency_cm-1": 134, "symmetry": "Eg", "relative_intensity": null, "raman_active": true, "kinetic_energy": "O 74%, Cr 17%"}, {"frequency_cm-1": 134, "symmetry": "A2u (∥ c)", "relative_intensity": 2, "raman_active": false, "kinetic_energy": "Rb 63%, Sr 19%"}, {"frequency_cm-1": 150, "symmetry": "A1g", "relative_intensity": null, "raman_active": true, "kinetic_energy": "Cr 45%, O 44%", "motion": "shifts CrO₄ groups"}, {"frequency_cm-1": 158, "symmetry": "Eu (⊥ c)", "relative_intensity": 12, "raman_active": false, "kinetic_energy": "O 61%, Sr 30%"}, {"frequency_cm-1": 159, "symmetry": "A2u (∥ c)", "relative_intensity": 4, "raman_active": false, "kinetic_energy": "Sr 62%, Cr 19%, O 17%"}, {"frequency_cm-1": 363, "symmetry": "Eg", "relative_intensity": null, "raman_active": true, "kinetic_energy": "O 100%", "motion": "bends CrO₄ groups"}, {"frequency_cm-1": 372, "symmetry": "Eu (⊥ c)", "relative_intensity": 0, "raman_active": false, "kinetic_energy": "O 100%", "motion": "bends CrO₄ groups"}, {"frequency_cm-1": 395, "symmetry": "Eu (⊥ c)", "relative_intensity": 1, "raman_active": false, "kinetic_energy": "O 77%, Cr 23%", "motion": "bends CrO₄ groups"}, {"frequency_cm-1": 415, "symmetry": "Eg", "relative_intensity": null, "raman_active": true, "kinetic_energy": "O 80%, Cr 20%", "motion": "bends CrO₄ groups"}, {"frequency_cm-1": 418, "symmetry": "A2u (∥ c)", "relative_intensity": 2, "raman_active": false, "kinetic_energy": "O 79%, Cr 21%", "motion": "bends CrO₄ groups"}, {"frequency_cm-1": 433, "symmetry": "A1g", "relative_intensity": null, "raman_active": true, "kinetic_energy": "O 84%, Cr 15%", "motion": "bends CrO₄ groups"}, {"frequency_cm-1": 902, "symmetry": "Eu (⊥ c)", "relative_intensity": 100, "raman_active": false, "kinetic_energy": "O 65%, Cr 35%", "motion": "stretches Cr–O antisymmetrically"}, {"frequency_cm-1": 903, "symmetry": "Eg", "relative_intensity": null, "raman_active": true, "kinetic_energy": "O 65%, Cr 35%", "motion": "stretches Cr–O antisymmetrically"}, {"frequency_cm-1": 905, "symmetry": "A2u (∥ c)", "relative_intensity": 6, "raman_active": false, "kinetic_energy": "O 95%", "motion": "stretches Cr–O"}, {"frequency_cm-1": 913, "symmetry": "A1g", "relative_intensity": null, "raman_active": true, "kinetic_energy": "O 97%", "motion": "stretches Cr–O symmetrically"}, {"frequency_cm-1": 967, "symmetry": "A1g", "relative_intensity": null, "raman_active": true, "kinetic_energy": "O 69%, Cr 31%", "motion": "stretches Cr–O antisymmetrically"}, {"frequency_cm-1": 975, "symmetry": "A2u (∥ c)", "relative_intensity": 27, "raman_active": false, "kinetic_energy": "O 74%, Cr 26%", "motion": "stretches Cr–O antisymmetrically"}]}}, "ground_state": {"method": "r²SCAN", "program": "dft", "energy_above_hull_meV_per_atom": 0, "magnetic_order": "none"}, "notes_on_the_results": {"notes": ["No line or strength counts as a value, since the structure is unstable.", "The Born charges, as means over directions and each element's atoms, are 1.41 for Rb, 2.59 for Sr, 2.88 for Cr and −1.39 for O. A line's dipole needn't follow from the mean Born charges, since their principal values run from 1.82 to 2.97 for Sr and from −2.80 to −0.63 for O.", "An imaginary frequency means that in r²SCAN the crystal would distort along that vibration. Moving the atoms along the vibration at 57i cm⁻¹ would lower the space group to Cm or C2, or further, depending on how its components are combined."]}, "run_times": {"this_property": ["r²SCAN DFPT Γ-point phonons, permittivity and Born charges with their ground state (13 atoms, 50 k-points, further k-points of its own for the field's response): 20 s on 16 vCPUs (AMD EPYC)."]}}